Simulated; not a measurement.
{"formula": "CH4LiN3", "space_group": "P2_1/c", "property": "spin–orbit splittings at the band edges", "method": {"name": "r²SCAN with spin–orbit coupling", "program": "dft", "known_error": "In our tests on 11 semiconductors with no atom heavier than tellurium, r²SCAN's split-off energies were typically 5% under the measured ones (in Carrier and Wei, arXiv:cond-mat/0403409), while its gaps are usually too narrow, and its spin splittings have had only one test against measurement (Sakano et al., arXiv:1205.3005)."}, "notes": ["The bands, and so the gap, were made self-consistent with spin–orbit coupling, with no atom moved.", "The crystal has an inversion, which with time reversal keeps every level twofold, so no band's spins are split.", "Coordinates of k are in the reciprocal axes of the conventional cell.", "The remaining notes are on the crystal's structure and ground state.", "The gap in r²SCAN+rVV10 is typically 20 to 30% too narrow, by our tests."], "structure": {"cell": {"a": 7.145, "b": 4.473, "c": 8.98, "beta": 102.9}, "sites": [["Li", "4e", 0.1498, 0.1202, 0.4806], ["C", "4e", 0.2502, 0.6297, 0.699], ["N", "4e", 0.1184, 0.6593, 0.1554], ["N", "4e", 0.3136, 0.0131, 0.0803], ["N", "4e", 0.3194, 0.5487, 0.8437], ["H", "4e", 0.0889, 0.565, 0.251], ["H", "4e", 0.3163, 0.631, 0.4912], ["H", "4e", 0.4244, 0.1075, 0.3493], ["H", "4e", 0.4389, 0.1284, 0.1151]], "relaxed_in": "r²SCAN+rVV10", "starting_structure": "a measured one from the Crystallography Open Database"}, "values": {"r²SCAN_gap_without_the_coupling_eV": 4.86, "r²SCAN_gap_with_the_coupling_eV": 4.86, "valence_top_at": "near k = (0, 0.33, 0)", "conduction_bottom_at": "Γ", "valence_spin_splitting_meV": 0, "valence_spin_splitting_coefficient_α_eV_Å": 0, "conduction_spin_splitting_meV": 0, "conduction_spin_splitting_coefficient_α_eV_Å": 0}, "ground_state": {"method": "r²SCAN+rVV10", "program": "dft", "energy_above_hull_meV_per_atom": 10, "magnetic_order": "none"}, "notes_on_the_results": {"notes": ["Without the coupling, neither edge is a threefold level that lies clear of the other bands, so no split-off energy is given."]}, "run_times": {"this_property": ["r²SCAN single point (36 atoms, 36 k-points): 11 s on 4 vCPUs (AMD EPYC).", "r²SCAN single point (36 atoms, 144 k-points): 9 s on 16 vCPUs (AMD EPYC).", "r²SCAN single point with band energies, 2 runs (36 atoms, 36 k-points): 6 s (bands at 14 k-points) and 10 s (bands at 93 k-points) on 16 vCPUs (AMD EPYC).", "r²SCAN+SOC single point with band energies (36 atoms, 36 k-points, with a search for the band edges over many further k-points): 12 s on 16 vCPUs (AMD EPYC).", "Together these used 11 vCPU-minutes."]}}